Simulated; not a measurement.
{"material": "amorphous SiO₂/largely crystalline HfO₂ with an oxide layer of 50% Hg and 50% Zr", "family": "dipole layers between amorphous silica and largely crystalline hafnia", "design": {"dopant": "Zr", "codopant": "Hg", "share": 50}, "added_cations_1e14_per_cm2": {"Hg": 3.63, "Zr": 3.63}, "method": "Learned potentials made this structure. NEP89 quenched the two films, and PET-MAD relaxed them, and then, with every mass set to 25 u, melted the middle of the stack at 5000 K, held it at 3200 K for 4.5 ps, cooled it to 1400 K in 9 ps and then to 100 K, and relaxed it. r²SCAN at 500 eV (PAW, Γ point, dipole correction) then relaxed it for up to 12 steps, towards 0.12 eV/Å. Atoms tagged 0 stayed where the potentials put them, and those tagged 2 moved as one body. The undoped stacks' and crystalline oxides' values were calculated beforehand in the DFT code, with the same PAW files. A threshold shift is the vacuum step of a blank, which is the same stack with a layer of HfO₂, less this stack's.", "check_against_measurements": "This method missed its check: for six elements, differences between mean shifts were 0.32 V off, where 0.25 was allowed and predicting no change gives 0.44. That supports a large change's direction, and not its size. The other quantities are unchecked. No measured shift was compared for Hg. No measured shift was compared for Zr.", "limits": "There is no silicon channel, gate metal or fixed charge, and the layer was put at the interface by hand. The potentials have no explicit long-range electrostatics. PET-MAD's energies favour large dipoles more than r²SCAN's do, so it probably exaggerates differences between layers. The slab's free faces can set its gap. The melt's height is fixed by an assumed volume for each oxide, which the added thickness mostly repeats.", "note": "This is one small glass. Its step scatters from glass to glass by 0.6 to 1.2 V, depending on the layer, so only the mean of many is a prediction. A state's shares are as the DFT code divides it among the atoms, and another division would give other shares.", "zero_of_the_shifts": "The blank only adds HfO₂ to HfO₂, which should shift nothing, yet its vacuum step lies 0.26 ± 0.05 V from that of the stack with no layer, for an unknown cause. So the zero of these shifts is unsure by about that much, and those from the blank were mostly more negative than the measured ones.", "r2SCAN": {"vacuum_step_hafnia_less_silica_eV": -1.581, "slab_gap_eV": 1.87, "highest_filled_state_shares": {"O": 0.9, "Si": 0.03, "Hf": 0.0, "Zr": 0.0, "Hg": 0.06}, "lowest_empty_state_shares": {"O": 0.45, "Si": 0.0, "Hf": 0.05, "Zr": 0.03, "Hg": 0.47}, "threshold_shift_V": 0.031, "largest_force_left_eV_per_angstrom": 0.075, "dopants": {"Hg": {"effective_coordination_number": 2.76, "oxygen_bond_angstrom": 2.117, "share_of_its_oxygens_on_Si": 0.27, "share_of_its_oxygens_on_Hf": 0.82}, "Zr": {"effective_coordination_number": 5.03, "oxygen_bond_angstrom": 2.071, "share_of_its_oxygens_on_Si": 0.33, "share_of_its_oxygens_on_Hf": 0.67}}, "Si_O_Si_bridges": 43, "oxygens_on_one_Si": 10, "O_O_bonds": 0}, "structure_from_the_learned_potentials": {"cell_angstrom": [10.5, 10.5, 29.0], "elements": "O O Si O O O O O O O Si O O O Si Si O O Si Si O O Si Si O O Si O Si Si O Si Si Si Si Si O Si Si O Si O Si O O O O O Si O O O O O O Si O O O O O O O Si O O Si O O O O O Hf O O Hf O O O O O Hf Hf Hf O Hf O O O O Hf O O O Hf O O Hf Hf O O O O O O O Hf O O O Hf Hf Hf O O O O O O O O Hf O O O Hf Hf Hf O Hf O Hf O O Hf O O O O Hf Hf Hf O O O Zr O O Zr O O Zr Hg O Hg O Zr O O O Hg O O Hg", "tags": "01011101001011010000100101111100011100000000010100001111011111011111100021121221221111222221221111221121121221112112212122112112122221121122122111111111111111111111", "positions_angstrom": [[8.918, 8.432, 8.282], [1.641, 8.803, 11.959], [9.775, 1.052, 7.048], [7.788, 10.101, 9.966], [9.946, 8.819, 10.68], [5.795, 0.871, 11.177], [4.837, 8.443, 7.88], [10.307, 7.195, 12.752], [6.283, 1.078, 8.496], [0.777, 1.049, 6.461], [6.824, 7.708, 11.818], [5.702, 6.305, 5.452], [1.154, 0.464, 10.862], [4.854, 6.443, 9.804], [7.134, 6.383, 6.324], [2.406, 9.953, 11.135], [3.78, 4.45, 5.197], [2.109, 9.531, 5.336], [1.842, 8.138, 6.178], [5.511, 2.351, 7.85], [7.58, 8.145, 13.154], [2.535, 3.349, 7.151], [4.111, 5.93, 5.848], [8.852, 3.405, 10.329], [6.579, 3.515, 7.628], [9.968, 9.791, 13.202], [0.537, 1.47, 9.773], [4.084, 4.652, 11.744], [0.035, 8.692, 12.186], [8.603, 8.724, 9.823], [4.159, 5.885, 7.472], [8.142, 3.76, 7.35], [2.794, 3.078, 8.72], [2.047, 2.442, 14.144], [2.525, 4.172, 11.63], [0.729, 6.079, 13.442], [8.94, 2.442, 6.749], [2.239, 0.499, 6.034], [9.228, 8.556, 6.692], [8.087, 7.658, 5.922], [5.133, 6.892, 8.315], [8.111, 5.044, 6.325], [3.501, 2.99, 5.886], [4.367, 2.756, 8.919], [4.866, 2.257, 6.376], [10.33, 2.718, 10.502], [2.849, 6.98, 5.529], [6.091, 6.274, 12.092], [3.508, 9.333, 8.21], [3.264, 0.193, 7.316], [6.653, 6.576, 7.866], [2.259, 8.384, 7.747], [7.718, 7.545, 10.482], [1.495, 5.252, 12.256], [2.416, 2.855, 12.587], [5.178, 10.221, 12.145], [0.204, 7.961, 6.234], [2.352, 4.034, 9.988], [7.765, 2.214, 10.382], [3.599, 7.219, 11.895], [5.691, 8.829, 11.46], [3.57, 10.468, 12.119], [8.663, 4.085, 8.861], [6.904, 0.922, 10.013], [3.236, 9.618, 9.763], [8.642, 4.444, 11.523], [4.64, 6.126, 11.369], [1.848, 1.811, 8.93], [6.814, 7.634, 15.972], [9.102, 10.183, 6.439], [2.8, 1.732, 5.104], [9.939, 0.973, 8.668], [10.367, 8.037, 23.47], [4.94, 5.308, 20.303], [10.47, 4.474, 17.681], [6.866, 2.789, 23.472], [1.52, 5.45, 20.22], [1.619, 4.082, 23.844], [3.366, 1.314, 22.082], [2.483, 6.023, 17.206], [10.365, 9.288, 21.886], [3.367, 2.788, 23.47], [5.377, 8.262, 17.316], [10.297, 4.492, 19.625], [3.97, 7.87, 15.797], [0.885, 5.2, 16.15], [8.617, 1.643, 23.896], [3.366, 6.565, 22.084], [6.868, 6.564, 22.084], [8.615, 9.332, 23.844], [8.617, 5.452, 22.371], [7.326, 8.636, 18.368], [10.368, 6.566, 22.08], [1.616, 1.641, 23.894], [0.414, 8.662, 19.846], [3.721, 1.367, 18.382], [8.717, 10.384, 20.284], [9.535, 0.959, 18.646], [3.367, 8.038, 23.471], [5.116, 1.642, 23.896], [2.239, 8.014, 19.154], [9.702, 7.3, 19.19], [10.366, 1.315, 22.084], [5.89, 10.129, 16.367], [10.309, 5.123, 14.397], [5.117, 6.892, 23.896], [7.478, 1.767, 16.266], [6.866, 9.287, 21.888], [10.366, 4.039, 21.89], [5.519, 2.281, 16.316], [6.698, 5.279, 19.202], [8.823, 7.639, 17.361], [6.868, 8.037, 23.471], [6.15, 3.445, 18.834], [7.91, 3.507, 15.359], [5.112, 4.083, 23.845], [8.613, 4.084, 23.846], [9.53, 1.43, 16.712], [6.867, 1.315, 22.084], [1.298, 9.638, 15.56], [8.619, 6.891, 23.896], [5.116, 0.202, 22.371], [5.135, 6.409, 18.126], [10.176, 2.544, 19.54], [3.366, 4.038, 21.886], [3.424, 10.019, 19.428], [6.82, 10.052, 19.651], [1.615, 0.202, 22.369], [5.101, 0.671, 20.292], [5.116, 5.452, 22.372], [5.116, 9.332, 23.844], [8.615, 0.203, 22.371], [6.866, 4.037, 21.888], [3.225, 3.951, 18.742], [3.225, 5.906, 19.079], [1.615, 9.332, 23.842], [1.627, 10.453, 20.262], [7.487, 0.991, 18.315], [3.367, 9.286, 21.887], [10.367, 2.788, 23.472], [4.476, 2.843, 19.642], [1.616, 5.452, 22.372], [1.615, 6.892, 23.896], [8.483, 5.158, 20.225], [3.44, 9.542, 17.442], [10.162, 0.157, 15.004], [5.618, 10.178, 13.682], [7.835, 5.843, 17.622], [7.192, 9.277, 14.748], [10.452, 9.687, 18.25], [0.167, 7.1, 16.644], [4.216, 0.855, 16.369], [6.534, 5.299, 15.821], [3.167, 1.471, 14.811], [4.16, 4.517, 15.332], [1.741, 6.668, 14.61], [1.996, 8.129, 16.537], [0.589, 1.805, 14.252], [8.934, 9.114, 15.892], [2.128, 3.797, 15.124], [8.375, 3.885, 13.422], [7.992, 0.707, 14.704], [5.094, 8.866, 19.331], [3.868, 7.594, 13.817]]}, "structure_after_r2SCAN": {"cell_angstrom": [10.5, 10.5, 29.0], "elements": "O O Si O O O O O O O Si O O O Si Si O O Si Si O O Si Si O O Si O Si Si O Si Si Si Si Si O Si Si O Si O Si O O O O O Si O O O O O O Si O O O O O O O Si O O Si O O O O O Hf O O Hf O O O O O Hf Hf Hf O Hf O O O O Hf O O O Hf O O Hf Hf O O O O O O O Hf O O O Hf Hf Hf O O O O O O O O Hf O O O Hf Hf Hf O Hf O Hf O O Hf O O O O Hf Hf Hf O O O Zr O O Zr O O Zr Hg O Hg O Zr O O O Hg O O Hg", "tags": "01011101001011010000100101111100011100000000010100001111011111011111100021121221221111222221221111221121121221112112212122112112122221121122122111111111111111111111", "positions_angstrom": [[8.918, 8.432, 8.282], [1.611, 8.812, 11.973], [9.775, 1.052, 7.048], [7.768, 10.1, 9.993], [9.902, 8.823, 10.688], [5.752, 0.885, 11.135], [4.837, 8.443, 7.88], [10.266, 7.225, 12.756], [6.283, 1.078, 8.496], [0.777, 1.049, 6.461], [6.799, 7.714, 11.741], [5.702, 6.305, 5.452], [1.136, 0.457, 10.871], [4.884, 6.438, 9.808], [7.134, 6.383, 6.324], [2.39, 9.948, 11.13], [3.78, 4.45, 5.197], [2.109, 9.531, 5.336], [1.842, 8.138, 6.178], [5.511, 2.351, 7.85], [7.654, 8.184, 13.008], [2.535, 3.349, 7.151], [4.111, 5.93, 5.848], [8.863, 3.392, 10.303], [6.579, 3.515, 7.628], [9.922, 9.826, 13.205], [0.538, 1.467, 9.768], [4.095, 4.64, 11.72], [0.001, 8.718, 12.178], [8.576, 8.725, 9.803], [4.159, 5.885, 7.472], [8.142, 3.76, 7.35], [2.794, 3.078, 8.72], [2.112, 2.561, 14.144], [2.526, 4.203, 11.595], [0.74, 6.125, 13.388], [8.94, 2.442, 6.749], [2.239, 0.499, 6.034], [9.228, 8.556, 6.692], [8.087, 7.658, 5.922], [5.133, 6.892, 8.315], [8.111, 5.044, 6.325], [3.501, 2.99, 5.886], [4.367, 2.756, 8.919], [4.866, 2.257, 6.376], [10.336, 2.717, 10.504], [2.849, 6.98, 5.529], [6.076, 6.296, 12.112], [3.508, 9.333, 8.21], [3.264, 0.193, 7.316], [6.653, 6.576, 7.866], [2.259, 8.384, 7.747], [7.668, 7.529, 10.403], [1.488, 5.29, 12.211], [2.409, 2.905, 12.573], [5.16, 10.234, 12.098], [0.204, 7.961, 6.234], [2.34, 4.058, 9.966], [7.77, 2.211, 10.412], [3.568, 7.184, 11.858], [5.648, 8.825, 11.433], [3.552, 10.443, 12.137], [8.663, 4.085, 8.861], [6.899, 0.934, 10.002], [3.225, 9.611, 9.77], [8.671, 4.474, 11.474], [4.638, 6.109, 11.354], [1.866, 1.804, 8.954], [6.707, 7.688, 15.646], [9.102, 10.183, 6.439], [2.8, 1.732, 5.104], [9.939, 0.973, 8.668], [10.533, 8.205, 23.346], [5.123, 5.678, 20.171], [10.576, 4.599, 17.6], [7.033, 2.957, 23.349], [1.683, 5.588, 20.094], [1.786, 4.251, 23.721], [3.533, 1.482, 21.959], [2.728, 6.039, 17.072], [10.532, 9.457, 21.763], [3.533, 2.956, 23.347], [5.477, 8.364, 17.182], [10.459, 4.566, 19.545], [4.031, 8.078, 15.674], [0.991, 5.275, 16.048], [8.783, 1.812, 23.773], [3.533, 6.733, 21.961], [7.034, 6.732, 21.961], [8.782, 9.5, 23.721], [8.784, 5.62, 22.248], [7.388, 8.795, 18.149], [10.534, 6.735, 21.957], [1.782, 1.81, 23.771], [0.561, 8.83, 19.79], [3.817, 1.496, 18.317], [8.855, 10.504, 20.151], [9.61, 1.075, 18.528], [3.533, 8.206, 23.348], [5.283, 1.81, 23.772], [2.369, 8.111, 19.028], [9.79, 7.494, 19.249], [10.533, 1.483, 21.96], [6.034, 10.403, 16.274], [10.339, 5.16, 14.374], [5.284, 7.06, 23.773], [7.421, 1.782, 16.22], [7.032, 9.456, 21.764], [10.532, 4.207, 21.766], [5.43, 2.554, 16.269], [6.866, 5.43, 19.105], [9.073, 7.846, 17.411], [7.034, 8.205, 23.348], [6.232, 3.594, 18.801], [7.672, 3.677, 15.266], [5.279, 4.251, 23.722], [8.78, 4.252, 23.723], [9.468, 1.579, 16.598], [7.033, 1.483, 21.961], [1.361, 9.778, 15.515], [8.786, 7.06, 23.773], [5.283, 0.37, 22.248], [5.266, 6.473, 17.86], [10.329, 2.622, 19.403], [3.533, 4.206, 21.763], [3.575, 10.12, 19.365], [6.948, 10.11, 19.56], [1.782, 0.37, 22.246], [5.261, 0.756, 20.159], [5.283, 5.62, 22.249], [5.282, 9.5, 23.721], [8.782, 0.371, 22.248], [7.033, 4.205, 21.765], [3.42, 4.105, 18.711], [3.377, 6.117, 19.064], [1.781, 9.501, 23.719], [1.773, 10.588, 20.124], [7.54, 1.115, 18.247], [3.533, 9.455, 21.764], [10.533, 2.956, 23.349], [4.595, 2.901, 19.611], [1.782, 5.621, 22.249], [1.782, 7.06, 23.773], [8.651, 5.248, 20.089], [3.566, 9.674, 17.364], [10.21, 0.288, 14.945], [5.682, 10.223, 13.618], [7.989, 6.13, 17.583], [7.334, 9.386, 14.525], [10.517, 9.772, 18.133], [0.359, 7.198, 16.67], [4.234, 0.918, 16.293], [7.094, 5.656, 15.465], [3.202, 1.514, 14.762], [4.228, 4.382, 16.393], [1.751, 6.754, 14.543], [2.091, 8.265, 16.433], [0.641, 1.931, 14.28], [8.97, 9.204, 15.824], [2.263, 3.875, 15.148], [8.334, 3.89, 13.326], [8.028, 0.856, 14.604], [5.203, 8.903, 19.224], [3.894, 7.658, 13.734]]}, "run_times": ["melt and quench of 2 cells with the learned potential PET-MAD, 64 runs (164 atoms): 2,432 to 6,068 s each on 4 vCPUs (AMD EPYC, Intel Xeon).", "r²SCAN relaxation, 117 runs (164 atoms): 139 to 2,108 s each on 16 vCPUs (AMD EPYC, Intel Xeon).", "HSE06 single point, 2 runs (164 atoms): 415 to 482 s each on 16 vCPUs (AMD EPYC)."]}